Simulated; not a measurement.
{"formula": "Rh4Zn2InSn", "space_group": "P4/mmm", "property": "electric field gradients and quadrupole couplings", "method": {"name": "r²SCAN", "program": "dft", "known_error": "In our tests on 74 crystals, 83 quadrupole couplings of various elements lay typically 10% from the measured ones, and within 25% four times in five, though small ones can be far off."}, "notes": ["The gradients are for atoms at rest. Vzz is the tensor's principal value of largest size. A coupling is the size of eQVzz/h, for the isotope's tabulated quadrupole moment Q (Stone, IAEA, INDC(NDS)-0833, 2021). A site's number counts its element's sites in the structure's order.", "Spin–orbit coupling is left out, which can move the gradients at and beside In and Sn. In our tests it moved some heavy elements' by next to nothing, and Bi's in Bi₂Se₃ by over half."], "caution": "Some of these results are doubtful; see the notes after them.", "values": {"sites": {"Rh": {"Vzz_1e21_V_per_m2": 1.12, "asymmetry": 0.9}, "Zn1": {"Vzz_1e21_V_per_m2": -0.8, "asymmetry": 0.0, "isotope": "67Zn", "quadrupole_coupling_size_MHz": 2.36, "highest_NQR_line_MHz": 0.708}, "Zn2": {"Vzz_1e21_V_per_m2": 0.83, "asymmetry": 0.0, "isotope": "67Zn", "quadrupole_coupling_size_MHz": 2.45, "highest_NQR_line_MHz": 0.736}, "In": {"Vzz_1e21_V_per_m2": -0.36, "asymmetry": 0.0, "Vzz_axis": "along c", "isotope": "115In", "quadrupole_coupling_size_MHz": 6.7, "highest_NQR_line_MHz": 1.12}, "Sn": {"Vzz_1e21_V_per_m2": 0.42, "asymmetry": 0.0}}}, "structure": {"cell": {"a": 4.383, "c": 6.207}, "sites": [["Rh", "4i", 0, 0.5, 0.246], ["Zn", "1a", 0, 0, 0], ["Zn", "1d", 0.5, 0.5, 0.5], ["In", "1b", 0, 0, 0.5], ["Sn", "1c", 0.5, 0.5, 0]], "relaxed_in": "r²SCAN", "starting_structure": "a calculated one from the Open Quantum Materials Database"}, "ground_state": {"method": "r²SCAN", "program": "dft", "energy_above_hull_meV_per_atom": 0, "magnetic_order": "none"}, "notes_on_the_results": {"notes": ["At In, a coarser mesh of k-points changes the gradient by 7%.", "By Löwdin's projections, In's p orbital along the axis of Vzz holds 0.83 electrons, and the two across it 0.82 each on average. These counts move charge from anions to cations, so they compare only between sites with like neighbours, and to about 0.03 electron. In our tests an imbalance of under 0.2 electron followed the gradient poorly.", "At Rh, Zn1, Zn2 and Sn, a coarser mesh of k-points may change the gradient by up to a quarter, or by 0.04 × 10²¹ V/m² where it is small.", "Where the asymmetry is near 1, Vzz's sign and axis say little."]}, "run_times": {"this_property": ["r²SCAN single point with electric field gradients (8 atoms, 3,380 k-points): 15 s on 16 vCPUs (AMD EPYC).", "r²SCAN single point with electric field gradients (8 atoms, 1,536 k-points): 33 s on 4 vCPUs (AMD EPYC).", "r²SCAN single point (8 atoms, 720 k-points): 21 s on 4 vCPUs (AMD EPYC).", "Together these used 7.6 vCPU-minutes."]}}